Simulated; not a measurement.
{"formula": "Al2TeO6", "space_group": "P4_2/mnm", "property": "spin–orbit splittings at the band edges", "method": {"name": "r²SCAN with spin–orbit coupling", "program": "dft", "known_error": "In our tests on 11 semiconductors with no atom heavier than tellurium, r²SCAN's split-off energies were typically 5% under the measured ones (in Carrier and Wei, arXiv:cond-mat/0403409), while its gaps are usually too narrow, and its spin splittings have had only one test against measurement (Sakano et al., arXiv:1205.3005)."}, "notes": ["The bands, and so the gap, were made self-consistent with spin–orbit coupling, with no atom moved.", "The crystal has an inversion, which with time reversal keeps every level twofold, so no band's spins are split.", "The remaining notes are on the crystal's structure and ground state.", "The gap in r²SCAN is typically 20 to 30% too narrow, by our tests."], "values": {"r²SCAN_gap_without_the_coupling_eV": 3.06, "r²SCAN_gap_with_the_coupling_eV": 3.07, "valence_top_at": "Γ", "conduction_bottom_at": "Γ", "valence_spin_splitting_meV": 0, "valence_spin_splitting_coefficient_α_eV_Å": 0, "conduction_spin_splitting_meV": 0, "conduction_spin_splitting_coefficient_α_eV_Å": 0}, "structure": {"cell": {"a": 4.455, "c": 8.724}, "sites": [["Al", "4e", 0, 0, 0.335], ["Te", "2a", 0, 0, 0], ["O", "4f", 0.3066, 0.3066, 0], ["O", "8j", 0.3038, 0.3038, 0.332]], "relaxed_in": "r²SCAN", "starting_structure": "a guess, made by putting other elements into another crystal's structure, and relaxing or resizing it with learned potentials"}, "ground_state": {"method": "r²SCAN", "program": "dft", "energy_above_hull_meV_per_atom": 0, "magnetic_order": "none"}, "notes_on_the_results": {"notes": ["Without the coupling, neither edge is a threefold level that lies clear of the other bands, so no split-off energy is given."]}, "run_times": {"this_property": ["r²SCAN+SOC single point with band energies (18 atoms, 75 k-points, with a search for the band edges over many further k-points): 8 s on 16 vCPUs (AMD EPYC)."]}}